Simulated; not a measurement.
{"formula": "Gd2Co12P7", "space_group": "P-6", "property": "orbital make-up of the electronic states", "method": {"name": "r²SCAN, with Löwdin's projections of the states", "program": "our DFT code", "known_error": "In our tests on 61 crystals, our DFT code and VASP agreed within 0.05 eV on a centre and 1 point on a share nine times in ten, but another choice of orbitals often changes a share by 10 to 60% of itself, and typically moves a centre by 0.1 eV, or by 0.3 for an early metal's d and 0.7 for a metal's p."}, "notes": ["Our DFT code projects the states on free atoms' orbitals, made orthogonal by Löwdin's method, and our own script averages over energy, so counts and shares are approximate.", "A shell's centre is the mean energy of the middle 80% of its filled states, over all its element's atoms, and its marks are the means around their 10% and 90% points. Its count includes its share of the bonds, so a formally empty shell has one too.", "r²SCAN puts Gd's filled 4f states about 3 eV too high, and its empty ones too low.", "Energies are from the Fermi level, and states are counted down to −12 eV, or −17 for Gd 5d and P 3p. A shell may have gaps between its marks, so its centre is a mean and needn't be a level. Weight in a distant band can pull a mark far out, and the centre too.", "Densities of states are of both spins, and are converged to about 5%, except beside narrow peaks and in dips. Those at the Fermi level are averaged over about 0.1 eV, so beside a steep edge they take in its tail.", "The rest of the states lies in shells that aren't named, such as most elements' outer s, or in no orbital, as between the atoms. Most metals' empty p shells aren't projected on, so their neighbours' counts and shares take in part of that weight.", "The d shell of Gd is wide enough to take in part of the neighbours' states, so its weight in the filled states and at the Fermi level can be too high.", "These states are calculated without spin–orbit coupling, which would split Gd 4f.", "The remaining notes are on the crystal's structure and ground state.", "r²SCAN can give a metal moments that are too large, or that the real one lacks, and can choose the wrong order."], "structure": {"cell": {"a": 8.92, "c": 3.643}, "sites": [["Gd", "1a", 0, 0, 0], ["Gd", "1d", "1/3", "2/3", 0.5], ["Co", "3j", 0.0938, 0.3928, 0], ["Co", "3j", 0.3938, 0.2144, 0], ["Co", "3k", 0.0497, 0.7646, 0.5], ["Co", "3k", 0.548, 0.1224, 0.5], ["P", "1e", "2/3", "1/3", 0], ["P", "3j", 0.0773, 0.6351, 0], ["P", "3k", 0.2643, 0.042, 0.5]], "relaxed_in": "r²SCAN", "starting_structure": "a calculated one from the Open Quantum Materials Database"}, "values": {"filled_shells": {"Gd 5d": {"electrons_per_atom": 2.6, "centre_eV": null, "lower_mark_eV": null, "upper_mark_eV": -0.7}, "Gd 4f": {"electrons_per_atom": 7.1, "centre_eV": -4.53, "lower_mark_eV": -4.8, "upper_mark_eV": -4.3}, "Co 3d": {"electrons_per_atom": 7.9, "centre_eV": -2.34, "lower_mark_eV": -4.9, "upper_mark_eV": -0.9}, "P 3p": {"electrons_per_atom": 3.7, "centre_eV": -5.42, "lower_mark_eV": -7.3, "upper_mark_eV": -2.6}}, "states_at_the_fermi_level_per_eV_per_atom": 0.33, "mean_states_per_eV_per_atom_in_ranges_from_the_fermi_level": {"−1.5 to 0 eV": 1.01, "−0.3 to 0 eV": 0.28, "0 to 0.3 eV": 0.42, "0 to 1.5 eV": 0.57}, "shares_at_the_fermi_level_percent": {"Co 3d": 66, "P 3p": 17, "Gd 5d": 10, "the rest": 6}, "states_at_the_fermi_level_per_eV_per_atom_of_its_element": {"Gd 5d": 0.33, "Gd 4f": 0.012, "Co 3d": 0.38, "P 3p": 0.17}}, "ground_state": {"method": "r²SCAN", "program": "our DFT code", "energy_above_hull_meV_per_atom": 0, "magnetic_order": "ferromagnetic"}, "notes_on_the_results": {"notes": ["Part of Gd 5d lies far down, among the s bands, which pull its lower mark down to −10.4 eV, and can pull its centre too, which comes out at −3.67 eV, so neither is given as a value.", "Within 1.5 eV of the Fermi level the density of states, per eV and atom and averaged over about 0.1 eV, is highest (1.91) at −1.40 eV. Within 1.5 eV of the Fermi level it is lowest (0.26) at −0.15 eV."]}, "run_times": {"this_property": ["Our DFT code, r²SCAN single point with density of states (21 atoms, 250 k-points, 1,458-point k-mesh for the density of states, spin-polarised): 9.9 min on 16 vCPUs (AMD EPYC)."]}}